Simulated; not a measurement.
{"formula": "TbAl3Cl12", "space_group": "P3_112", "property": "surface energy and band edges", "of": {"face": "(1 0 -1 2)", "terminations": ["Cl, with 2 Cl at 0.53 Å beneath it as cut", "Cl, with Cl at 0.16 Å and 2 Cl at 0.62 Å beneath it as cut"]}, "method": {"name": "r²SCAN+rVV10 on a slab, with HSE06 for the band edges that are marked so", "program": "our DFT code", "known_error": "In our tests on ten faces, ionisation energies were on average 0.4 eV off in HSE06 and 0.8 in r²SCAN, and up to 1.1 and 1.7 too low (MgO), and seven faces' affinities 0.3 and 0.4 eV off on average, and up to 0.9 and 1.2; the surface energy is untested."}, "notes": ["The band edges are the crystal's own, and leave out the face's states in the gap, which either side may hold.", "Layers, chains or molecules can stay where the learned potential left them, with forces under the limit, so the outer atoms' moves are unsure.", "The cut isn't flat, but goes round some atoms.", "The cut breaks 1.6 Tb–Cl (2.75 to 2.87 Å) and 0.8 Al–Cl (2.14 to 2.21 Å) bonds per nm², for the two new faces together.", "The slab's two sides differ, so its energy and stress are their means, and any pair of numbers is in the order of the terminations.", "The band edges leave out the 4f levels of Tb, which may really lie in the gap and set the ionisation energy or the affinity.", "The slab is bare and stoichiometric. A learned potential (PET-OMat) chose its cut and starting positions, from which r²SCAN+rVV10 relaxed it, with its middle held. A reconstruction may have been missed.", "The remaining notes are on the crystal's structure and ground state.", "Tb is calculated as trivalent, with its 4f electrons held in the core, so their moment and levels are left out. Its PAW file is pslibrary's, regenerated with an added f projector that was set by agreement with VASP.", "The gap in r²SCAN+rVV10 is usually too narrow, but the 4f levels that are left out, above all Pr's and Tb's, can really lie inside a wide gap, and make the real one narrower still."], "caution": "Some of these results are doubtful; see the notes after them.", "structure": {"cell": {"a": 10.34, "c": 15.33}, "sites": [["Tb", "3a", 0.1691, 0.8309, "1/3"], ["Al", "3b", 0.9281, 0.0719, "5/6"], ["Al", "6c", 0.0299, 0.4423, 0.2654], ["Cl", "6c", 0.0097, 0.1754, 0.5145], ["Cl", "6c", 0.0207, 0.4787, 0.6087], ["Cl", "6c", 0.1577, 0.3384, 0.2845], ["Cl", "6c", 0.1611, 0.504, 0.8044], ["Cl", "6c", 0.2805, 0.1306, 0.3852], ["Cl", "6c", 0.5006, 0.1814, 0.8755]], "relaxed_in": "r²SCAN+rVV10", "starting_structure": "a calculated one from the Materials Project", "slab": {"atoms": 144, "thickness_A": 17.5, "surface_cell": {"a": 10.34, "b": 23.57, "gamma": 90.0}}}, "values": {"mean_surface_energy_J_per_m2": 0.21, "ionisation_energy_eV": [8.41, 8.23], "electron_affinity_eV": [3.73, 3.56], "ionisation_energy_hse06_eV": [9.03, 8.85], "electron_affinity_hse06_eV": [3.38, 3.2], "filled_surface_states_above_valence_top_eV": 1.03, "empty_surface_states_below_conduction_bottom_eV": 0.61, "mean_tensile_surface_stress_averaged_over_directions_N_per_m": 0.0, "outer_atoms_move_out_from_slab_middle_A": [{"Cl": -0.2}, {"Cl": 0.26}]}, "ground_state": {"method": "r²SCAN+rVV10", "program": "our DFT code", "energy_above_hull_meV_per_atom": 39, "magnetic_order_without_4f_moments": "none"}, "notes_on_the_results": {"notes": ["Relaxing forms new Al–Cl bonds of 2.33 Å in place of severed ones.", "It moves Cl atoms by up to 2.4 Å, so the values are of a face that has rearranged, and may no longer end as it was cut.", "Another cut of this face, which the learned potential puts about as low or lower, wasn't calculated to the end or failed a check."]}, "run_times": {"this_property": ["The learned potential PET-OMat, first guess at the structure, which DFT may not use (48 atoms): 19 s on 4 vCPUs (AMD EPYC).", "The learned potential PET-OMat, screening and relaxations of candidate slabs, 6 runs: from 9 s (at most 128 atoms) to 9.1 min (at most 200 atoms, 8 faces) on 16 vCPUs, summing to 25 min.", "Our DFT code, r²SCAN+rVV10 single point, 19 runs: from 19 s (48 atoms, 10 k-points) to 15 min (144 atoms, 18 k-points, cell with vacuum) on 16 vCPUs, summing to 46 min.", "Our DFT code, r²SCAN+rVV10 relaxation in a fixed cell, 6 runs (cell with vacuum): from 1.9 min (96 atoms, 4 k-points, 6 steps) to 6.9 min (144 atoms, 2 k-points, 15 steps) on 16 vCPUs, summing to 25 min.", "Our DFT code, r²SCAN+rVV10 single point with band energies, 3 runs: from 13 s (48 atoms, 2×2×2 k-mesh, bands at 1 k-point) to 5.4 min (144 atoms, 4 k-points, bands at 14 k-points, cell with vacuum) on 16 vCPUs, summing to 8.5 min.", "Our DFT code, HSE06 single point, 3 runs: from 1.9 min (48 atoms, 3 k-points) to 60 min (96 atoms, 2 k-points, cell with vacuum) on 32 vCPUs, summing to 96 min.", "Together these used 79 vCPU-hours.", "These runs were for 6 cuts of its faces together."]}}